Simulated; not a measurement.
{"formula": "Mg5Au4Zn2", "space_group": "C2/m", "property": "Mössbauer parameters", "of": {"nucleus": "197Au"}, "method": {"name": "r²SCAN", "program": "dft", "known_error": "Those of linear gold(I) were 11 to 38% too small, and those of square-planar gold(III) up to 1.9 mm/s off, most of all where the measured one is near zero."}, "notes": ["Spin–orbit coupling is left out, which can move the gradients at and beside Au. In our tests it moved some heavy elements' by next to nothing, and Bi's in Bi₂Se₃ by over half.", "Where the asymmetry is near 1, the signs and Vzz's axis say little.", "The line was fitted to shifts from −1.47 to +2.45 mm/s, so one outside that range may be further off."], "caution": "Some of these results are doubtful; see the notes after them.", "structure": {"cell": {"a": 10.29, "b": 4.756, "c": 7.846, "beta": 90.65}, "sites": [["Mg", "2a", 0, 0, 0], ["Mg", "4i", 0.2958, 0, 0.0929], ["Mg", "4i", 0.3527, 0, 0.4652], ["Au", "4i", 0.1704, 0, 0.7245], ["Au", "4i", 0.4466, 0, 0.8025], ["Zn", "4i", 0.0763, 0, 0.3625]], "relaxed_in": "r²SCAN", "starting_structure": "a calculated one from the Alexandria database"}, "values": {"sites": {"Au1": {"isomer_shift_mm_per_s": null, "quadrupole_splitting_mm_per_s": -1.48, "Vzz_1e21_V_per_m2": -13.1, "asymmetry": 0.63, "Vzz_axis": "at 48° to its shortest bond (to Zn)"}, "Au2": {"isomer_shift_mm_per_s": null, "quadrupole_splitting_mm_per_s": 0.49, "Vzz_1e21_V_per_m2": 4.17, "asymmetry": 0.87, "Vzz_axis": "at 82° to its shortest bond (to Zn)"}}}, "ground_state": {"method": "r²SCAN", "program": "dft", "energy_above_hull_meV_per_atom": 89, "magnetic_order": "none"}, "notes_on_the_results": {"notes": ["The parameters are for atoms at rest. Velocities are for the γ ray of 77.3 keV. The splitting has the sign of eQVzz, for the ground level's tabulated quadrupole moment Q of +547 mb (Stone, IAEA, INDC(NDS)-0833, 2021). A site's number counts its element's sites in the structure's order.", "At Au1 the isomer shift comes out as +4.12 mm/s.", "At Au2 the isomer shift comes out as +3.45 mm/s.", "At Au2, a coarser mesh of k-points changes the quadrupole splitting by 0.05 mm/s.", "By Löwdin's projections in the DFT code, Au1's d orbitals hold 9.81 electrons, and dxy + dx²−y² − (dxz + dyz)/2 − dz² is +0.01, with z along the axis of Vzz; Au2's d orbitals hold 9.81 electrons, and dxy + dx²−y² − (dxz + dyz)/2 − dz² is −0.01, with z along the axis of Vzz. These counts move charge from anions to cations, so they compare only between sites with like neighbours, and to about 0.03 electron. A positive imbalance makes Vzz more positive, but uneven p orbitals, which aren't counted, often outweigh it.", "The isomer shift is against a source in Pt, from the density at the nucleus by a straight line that is fitted to the measured shifts of 12 sites. It misses those by nearly a fifth of their range, so the shift isn't given as a value."]}, "run_times": {"this_property": ["r²SCAN single point with electric field gradients (11 atoms, 960 k-points): 2.5 min on 4 vCPUs (Intel Xeon).", "r²SCAN single point with electric field gradients on a coarser k-mesh as a check (11 atoms, 480 k-points): 1.9 min on 4 vCPUs (Intel Xeon).", "r²SCAN single point (11 atoms, 480 k-points): 23 s on 16 vCPUs (Intel Xeon).", "Together these used 24 vCPU-minutes."]}}